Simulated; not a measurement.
{"formula": "HfV6Ge6", "space_group": "P6/mmm", "property": "relaxed structure and formation energy", "method": {"name": "r²SCAN", "program": "dft", "known_error": "On alloys and other crystals with few anions or none in our tests, it missed measured formation enthalpies by 0.05 eV per atom and volumes by 1.5% on average. Its competing phases and elements may have used any of our builds. Put on one zero, their energies agreed within 0.13 meV per atom in nine of ten, but about one magnetic run in fifty ended in another state."}, "notes": ["A learned potential took the relaxation's first steps, and DFT finished it. No distortion of lower symmetry was looked for, except any that an order of spins or orbitals brings, so the crystal may be unstable against one.", "The values with spin–orbit coupling rest on a further run, with no atom moved. All the others leave it out.", "The hull is built from a list of measured and predicted phases of these elements, in the same method. Most of those were relaxed by a learned potential and then loosely by DFT, which in a few left the potential's cell as it was.", "In our tests the cohesive energies of 22 transition metals missed by 0.4 eV per atom on average, and a compound carries its elements' errors in proportion.", "The states at the Fermi level are averaged over about 0.1 eV.", "A label such as Ge1 counts that element's sites, in the structure's order.", "The formation energy is relative to hcp Hf, bcc V and diamond Ge.", "Our list of phases has no other structure of this formula, so none was compared."], "values": {"formation_energy_eV_per_atom": -0.456, "energy_above_hull_meV_per_atom": 0, "cohesive_energy_eV_per_atom": 4.89, "band_gap_eV": 0.0, "states_at_fermi_level_per_eV_per_atom": 0.41, "unenhanced_sommerfeld_coefficient_mJ_per_K2_per_mol_of_atoms": 0.96, "density_g_per_cm3": 7.92, "volume_Å3_per_atom": 14.83, "magnetic_order": "none", "formation_energy_with_spin_orbit_eV_per_atom": -0.456, "band_gap_with_spin_orbit_eV": 0.0, "states_at_fermi_level_with_spin_orbit_per_eV_per_atom": 0.41, "dimensions_of_bonding": 3, "is_polar": false, "nearest_neighbours_Å": {"V–Ge": 2.56, "Hf–Ge": 2.83}, "neighbours": {"Hf": "8 Ge (2 at 2.83 and 6 at 2.97 Å) and 12 V at 3.32 Å", "V": "6 Ge (2 at 2.56, 2 at 2.58 and 2 at 2.68 Å), 4 V at 2.58 Å and 2 Hf at 3.32 Å [distorted icosahedron]", "Ge1": "6 V at 2.56 Å, 3 Hf at 2.97 Å and 3 Ge at 2.97 Å", "Ge2": "6 V at 2.58 Å and 3 Ge at 2.97 Å", "Ge3": "6 V at 2.68 Å, 1 Ge at 2.73 Å and 1 Hf at 2.83 Å"}, "lowest_mixture_of_other_formulas": [{"formula": "V5Ge3", "space_group": "I4/mcm", "share_of_atoms": 0.554, "formation_energy_eV_per_atom": -0.422, "structure_is_from": "the Materials Project"}, {"formula": "Hf2V3Ge4", "space_group": "P2_1/c", "share_of_atoms": 0.346, "formation_energy_eV_per_atom": -0.607, "structure_is_from": "Alexandria"}, {"formula": "Ge", "share_of_atoms": 0.1}], "energy_above_that_mixture_meV_per_atom": -13}, "structure": {"cell": {"a": 5.15, "c": 8.391}, "sites": [["Hf", "1a", 0, 0, 0], ["V", "6i", 0.5, 0, 0.2488], ["Ge", "2c", "1/3", "2/3", 0], ["Ge", "2d", "1/3", "2/3", 0.5], ["Ge", "2e", 0, 0, 0.3375]], "relaxed_in": "r²SCAN", "before_relaxation": {"source": "a calculated one from the Alexandria database", "space_group": "P6/mmm", "cell": {"a": 5.174, "c": 8.442}, "sites": [["Hf", "1a", 0, 0, 0], ["V", "6i", 0.5, 0, 0.2485], ["Ge", "2c", "1/3", "2/3", 0], ["Ge", "2d", "1/3", "2/3", 0.5], ["Ge", "2e", 0, 0, 0.3386]]}}, "notes_on_the_results": {"notes": ["The relaxed crystal is itself among the listed phases, one built by analogy with a form of HfMn₆Ge₆.", "No lower state came from starting with parallel spins."]}, "run_times": {"relaxation_and_ground_state": ["The learned potential PET-OMat, first guess at the structure, which DFT may not use (13 atoms): 9 s on 4 vCPUs (Intel Xeon).", "r²SCAN single point, 5 runs (13 atoms): from 12 s (245 k-points, light settings) to 26 s (600 k-points) on 4 vCPUs (AMD EPYC), summing to 85 s.", "r²SCAN relaxation (13 atoms, 245 k-points, 5 steps): 9 s on 16 vCPUs (AMD EPYC).", "r²SCAN single point with band energies (13 atoms, 320 k-points, bands at 125 k-points): 13 s on 16 vCPUs (AMD EPYC).", "r²SCAN single point with density of states (13 atoms, 144 k-points, 1,152-point k-mesh for the density of states): 6 s on 16 vCPUs (AMD EPYC).", "r²SCAN+SOC single point with density of states (13 atoms, 144 k-points, 1,152-point k-mesh for the density of states): 28 s on 16 vCPUs (AMD EPYC).", "Together these used 21 vCPU-minutes."]}}